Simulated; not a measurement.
{"material": "amorphous SiO₂/largely crystalline HfO₂ with an oxide layer of 75% Pa and 25% Ga", "family": "dipole layers between amorphous silica and largely crystalline hafnia", "design": {"dopant": "Pa", "codopant": "Ga", "share": 25}, "added_cations_1e14_per_cm2": {"Ga": 1.81, "Pa": 5.44}, "method": "Learned potentials made this structure. NEP89 quenched the two films, and PET-MAD relaxed them, and then, with every mass set to 25 u, melted the middle of the stack at 5000 K, held it at 3200 K for 4.5 ps, cooled it to 1400 K in 9 ps and then to 100 K, and relaxed it. r²SCAN at 500 eV (PAW, Γ point, dipole correction) then relaxed it for up to 12 steps, towards 0.12 eV/Å. Atoms tagged 0 stayed where the potentials put them, and those tagged 2 moved as one body. The undoped stacks' and crystalline oxides' values were calculated beforehand in the DFT code, with the same PAW files. A threshold shift is the vacuum step of a blank, which is the same stack with a layer of HfO₂, less this stack's.", "check_against_measurements": "This method missed its check: for six elements, differences between mean shifts were 0.32 V off, where 0.25 was allowed and predicting no change gives 0.44. That supports a large change's direction, and not its size. The other quantities are unchecked. No measured shift was compared for Ga. No measured shift was compared for Pa.", "limits": "There is no silicon channel, gate metal or fixed charge, and the layer was put at the interface by hand. The potentials have no explicit long-range electrostatics. PET-MAD's energies favour large dipoles more than r²SCAN's do, so it probably exaggerates differences between layers. The slab's free faces can set its gap. The melt's height is fixed by an assumed volume for each oxide, which the added thickness mostly repeats.", "note": "This is one small glass. Its step scatters from glass to glass by 0.6 to 1.2 V, depending on the layer, so only the mean of many is a prediction. A state's shares are as the DFT code divides it among the atoms, and another division would give other shares.", "zero_of_the_shifts": "The blank only adds HfO₂ to HfO₂, which should shift nothing, yet its vacuum step lies 0.26 ± 0.05 V from that of the stack with no layer, for an unknown cause. So the zero of these shifts is unsure by about that much, and those from the blank were mostly more negative than the measured ones. This layer's mean shift is negative from the blank and positive from the stack with no layer, so the calculation doesn't show which way it moves a threshold.", "threshold_shift_of_all_cells_V": {"mean": -0.136, "standard_error": 0.065, "cells": 128, "mean_from_the_stack_with_no_layer": 0.129}, "r2SCAN": {"vacuum_step_hafnia_less_silica_eV": -1.683, "slab_gap_eV": 2.95, "highest_filled_state_shares": {"O": 0.95, "Si": 0.0, "Hf": 0.05, "Pa": 0.0, "Ga": 0.0}, "lowest_empty_state_shares": {"O": 0.1, "Si": 0.0, "Hf": 0.01, "Pa": 0.89, "Ga": 0.0}, "threshold_shift_V": 0.406, "largest_force_left_eV_per_angstrom": 0.078, "dopants": {"Ga": {"effective_coordination_number": 3.94, "oxygen_bond_angstrom": 1.832, "share_of_its_oxygens_on_Si": 0.43, "share_of_its_oxygens_on_Hf": 0.14}, "Pa": {"effective_coordination_number": 5.02, "oxygen_bond_angstrom": 2.162, "share_of_its_oxygens_on_Si": 0.19, "share_of_its_oxygens_on_Hf": 0.69}}, "Si_O_Si_bridges": 43, "oxygens_on_one_Si": 10, "O_O_bonds": 0}, "structure_from_the_learned_potentials": {"cell_angstrom": [10.5, 10.5, 30.0], "elements": "O O O O O O Si O Si Si Si O O O O O Si Si Si O O O O O O Si Si Si O O O Si O O O O Si O O O O Si O O O O Si Si O O Si Si O O Si O O O O O Si Si Si Si O O O Si O O O Si O O Hf O O Hf Hf Hf O O O Hf O O O O Hf O O O Hf O O Hf O O O O Hf O Hf O O Hf O O O O O O Hf Hf Hf O Hf Hf O O O Hf Hf O Hf O O O Hf O Hf O O O O O O O O Hf Hf O O Hf O O Pa O Ga O Pa O O Pa O O O O Ga Pa O O Pa Pa O O O O O O", "tags": "01000110010010111010110110011101111010000110111101110000110000011010101022221112112112212212212122211122122221112211111112221112121121212122221111111111111111111111111111", "positions_angstrom": [[2.609, 7.785, 8.479], [6.437, 6.93, 12.205], [5.663, 5.964, 8.696], [4.306, 8.141, 6.531], [8.296, 1.01, 6.368], [5.221, 3.948, 18.224], [8.783, 1.548, 13.072], [8.242, 5.737, 7.691], [5.286, 4.387, 8.63], [9.714, 4.439, 11.989], [10.488, 8.053, 6.645], [6.395, 3.799, 7.621], [2.996, 0.334, 12.524], [2.153, 3.563, 5.911], [4.981, 3.969, 10.185], [1.481, 9.787, 9.436], [3.639, 4.231, 11.112], [8.825, 5.439, 6.205], [1.3, 8.168, 9.307], [3.838, 4.085, 7.968], [5.03, 0.712, 10.682], [4.855, 3.963, 15.077], [0.274, 1.742, 6.201], [9.946, 1.255, 17.192], [5.558, 6.211, 19.451], [6.728, 1.001, 6.698], [0.624, 3.317, 6.445], [3.641, 3.499, 14.077], [8.498, 8.457, 11.857], [9.648, 9.078, 15.595], [6.477, 1.127, 8.326], [5.887, 0.107, 9.45], [2.3, 3.938, 10.228], [7.184, 9.785, 9.999], [8.656, 5.662, 12.006], [6.797, 8.0, 7.715], [0.894, 3.412, 9.613], [1.538, 8.068, 6.127], [9.853, 0.628, 8.395], [2.889, 5.972, 6.456], [6.051, 10.086, 6.274], [5.609, 8.017, 13.057], [9.007, 3.126, 12.718], [4.785, 4.361, 5.551], [4.747, 8.964, 12.061], [0.971, 1.824, 9.949], [4.52, 0.095, 12.105], [0.338, 0.391, 9.64], [9.567, 6.902, 5.907], [10.204, 0.859, 13.293], [8.355, 9.898, 11.105], [7.887, 6.976, 11.514], [9.976, 4.324, 5.875], [4.895, 9.647, 8.595], [7.15, 6.618, 8.508], [6.222, 2.207, 5.714], [3.856, 3.329, 12.469], [1.238, 7.354, 10.683], [7.487, 4.775, 5.442], [0.604, 3.731, 7.999], [3.409, 4.463, 6.434], [5.507, 8.925, 7.277], [6.265, 3.812, 6.0], [6.55, 0.058, 14.329], [3.404, 5.743, 11.684], [0.049, 7.833, 8.297], [7.838, 1.109, 14.37], [2.859, 7.511, 6.895], [10.145, 4.028, 10.466], [9.984, 9.557, 6.296], [7.925, 0.722, 11.943], [9.77, 0.587, 6.788], [8.811, 3.722, 22.544], [1.818, 8.973, 22.551], [7.061, 10.387, 23.029], [3.561, 1.327, 24.558], [5.301, 2.167, 20.288], [9.788, 6.284, 19.195], [1.764, 3.962, 20.337], [5.313, 2.474, 24.132], [1.231, 10.173, 18.593], [3.16, 0.785, 17.218], [3.567, 9.018, 24.509], [1.143, 1.639, 18.169], [6.666, 8.997, 13.852], [1.814, 6.252, 22.741], [7.064, 6.578, 24.554], [9.173, 4.331, 18.636], [7.063, 5.137, 23.028], [1.814, 3.724, 22.547], [2.894, 8.363, 17.513], [5.316, 3.72, 22.545], [3.562, 10.386, 23.033], [1.632, 5.368, 18.906], [8.813, 8.971, 22.548], [8.251, 4.666, 16.7], [0.065, 6.578, 24.556], [5.312, 1.0, 22.744], [7.064, 1.328, 24.554], [8.166, 6.432, 17.764], [5.131, 6.0, 15.539], [3.578, 4.863, 20.83], [8.812, 2.475, 24.129], [3.564, 3.769, 24.503], [2.871, 7.668, 20.358], [1.815, 7.722, 24.134], [1.814, 1.001, 22.743], [0.063, 1.329, 24.556], [3.565, 6.576, 24.554], [2.804, 2.706, 19.104], [3.262, 2.112, 14.835], [0.223, 6.848, 17.445], [0.063, 10.388, 23.032], [3.564, 5.137, 23.028], [8.881, 9.208, 20.419], [5.211, 8.951, 19.004], [4.635, 9.593, 16.968], [5.42, 4.077, 20.311], [7.102, 10.168, 20.931], [10.425, 4.962, 20.856], [3.443, 10.378, 20.85], [5.314, 7.724, 24.13], [1.813, 2.474, 24.132], [0.062, 9.019, 24.507], [5.32, 0.208, 20.162], [8.142, 1.772, 19.439], [3.989, 9.624, 15.15], [8.813, 0.998, 22.741], [1.71, 9.317, 20.399], [5.312, 8.972, 22.545], [6.781, 7.594, 18.622], [8.189, 7.32, 20.145], [5.314, 6.249, 22.739], [0.365, 2.492, 19.868], [7.061, 9.02, 24.504], [9.911, 4.631, 15.684], [7.063, 3.771, 24.506], [7.272, 4.509, 20.829], [0.06, 3.77, 24.503], [0.063, 5.138, 23.029], [8.814, 7.724, 24.133], [8.814, 6.25, 22.742], [0.001, 10.314, 20.978], [8.938, 3.333, 20.353], [1.547, 7.069, 15.199], [0.132, 8.005, 19.921], [1.369, 5.161, 16.147], [9.87, 10.215, 10.718], [2.922, 0.366, 14.349], [7.391, 2.841, 16.801], [4.146, 2.577, 17.263], [0.629, 8.338, 13.089], [0.514, 5.083, 12.71], [3.53, 6.65, 18.804], [5.495, 7.578, 16.897], [5.563, 0.794, 18.123], [1.398, 10.236, 15.152], [4.634, 7.116, 13.994], [10.447, 9.75, 14.027], [7.885, 0.963, 17.478], [6.984, 5.542, 15.507], [6.329, 10.461, 15.945], [1.839, 6.789, 12.681], [0.88, 8.743, 16.657], [5.44, 0.713, 13.336], [8.084, 9.413, 18.491], [7.81, 6.912, 9.919], [2.552, 4.701, 14.319], [1.729, 3.167, 16.857], [3.522, 5.579, 16.854]]}, "structure_after_r2SCAN": {"cell_angstrom": [10.5, 10.5, 30.0], "elements": "O O O O O O Si O Si Si Si O O O O O Si Si Si O O O O O O Si Si Si O O O Si O O O O Si O O O O Si O O O O Si Si O O Si Si O O Si O O O O O Si Si Si Si O O O Si O O O Si O O Hf O O Hf Hf Hf O O O Hf O O O O Hf O O O Hf O O Hf O O O O Hf O Hf O O Hf O O O O O O Hf Hf Hf O Hf Hf O O O Hf Hf O Hf O O O Hf O Hf O O O O O O O O Hf Hf O O Hf O O Pa O Ga O Pa O O Pa O O O O Ga Pa O O Pa Pa O O O O O O", "tags": "01000110010010111010110110011101111010000110111101110000110000011010101022221112112112212212212122211122122221112211111112221112121121212122221111111111111111111111111111", "positions_angstrom": [[2.609, 7.785, 8.479], [6.361, 7.098, 12.145], [5.663, 5.964, 8.696], [4.306, 8.141, 6.531], [8.296, 1.01, 6.368], [5.022, 4.479, 18.198], [8.767, 1.684, 13.034], [8.242, 5.737, 7.691], [5.286, 4.387, 8.63], [9.671, 4.561, 11.958], [10.488, 8.053, 6.645], [6.395, 3.799, 7.621], [2.998, 0.622, 12.505], [2.153, 3.563, 5.911], [4.972, 4.0, 10.193], [1.47, 9.811, 9.439], [3.633, 4.321, 11.096], [8.825, 5.439, 6.205], [1.295, 8.193, 9.29], [3.838, 4.085, 7.968], [5.014, 0.845, 10.627], [4.782, 4.272, 15.121], [0.274, 1.742, 6.201], [9.89, 1.667, 17.129], [5.563, 6.618, 19.478], [6.728, 1.001, 6.698], [0.624, 3.317, 6.445], [3.61, 3.741, 14.098], [8.493, 8.521, 11.881], [9.716, 9.247, 15.41], [6.477, 1.127, 8.326], [5.864, 0.133, 9.446], [2.287, 3.969, 10.245], [7.138, 9.815, 10.052], [8.549, 5.727, 12.0], [6.797, 8.0, 7.715], [0.878, 3.449, 9.619], [1.538, 8.068, 6.127], [9.853, 0.628, 8.395], [2.889, 5.972, 6.456], [6.051, 10.086, 6.274], [5.557, 8.205, 12.991], [8.964, 3.259, 12.696], [4.785, 4.361, 5.551], [4.693, 9.17, 12.026], [0.932, 1.864, 9.972], [4.503, 0.304, 12.072], [0.328, 0.421, 9.646], [9.567, 6.902, 5.907], [10.217, 1.057, 13.221], [8.337, 9.961, 11.118], [7.835, 7.068, 11.499], [9.976, 4.324, 5.875], [4.895, 9.647, 8.595], [7.15, 6.618, 8.508], [6.222, 2.207, 5.714], [3.867, 3.51, 12.51], [1.205, 7.384, 10.672], [7.487, 4.775, 5.442], [0.604, 3.731, 7.999], [3.409, 4.463, 6.434], [5.507, 8.925, 7.277], [6.265, 3.812, 6.0], [6.538, 0.214, 14.297], [3.391, 5.856, 11.602], [0.049, 7.833, 8.297], [7.844, 1.253, 14.356], [2.859, 7.511, 6.895], [10.138, 4.111, 10.456], [9.984, 9.557, 6.296], [7.922, 0.808, 11.937], [9.77, 0.587, 6.788], [8.794, 4.099, 22.466], [1.801, 9.35, 22.472], [7.044, 10.764, 22.951], [3.544, 1.704, 24.48], [5.255, 2.546, 20.101], [9.724, 6.645, 19.171], [1.745, 4.278, 20.261], [5.296, 2.851, 24.054], [1.143, 10.458, 18.491], [3.171, 1.074, 17.243], [3.55, 9.395, 24.431], [1.118, 1.926, 18.094], [6.615, 9.149, 13.826], [1.797, 6.628, 22.663], [7.047, 6.954, 24.475], [9.115, 4.686, 18.585], [7.046, 5.513, 22.949], [1.797, 4.1, 22.468], [2.855, 8.659, 17.506], [5.299, 4.097, 22.467], [3.545, 10.763, 22.954], [1.681, 5.625, 18.796], [8.796, 9.348, 22.469], [8.149, 4.99, 16.673], [0.048, 6.954, 24.477], [5.295, 1.376, 22.665], [7.046, 1.705, 24.475], [8.116, 6.777, 17.719], [5.043, 6.307, 15.516], [3.547, 5.228, 20.747], [8.795, 2.851, 24.05], [3.547, 4.146, 24.425], [2.787, 7.967, 20.244], [1.798, 8.099, 24.055], [1.796, 1.378, 22.664], [0.046, 1.706, 24.478], [3.548, 6.952, 24.476], [2.773, 2.975, 19.062], [3.325, 2.34, 14.871], [0.21, 7.147, 17.434], [0.046, 10.765, 22.953], [3.546, 5.513, 22.949], [8.868, 9.596, 20.354], [5.18, 9.31, 18.963], [4.569, 9.902, 16.942], [5.401, 4.453, 20.271], [7.081, 10.556, 20.864], [10.413, 5.31, 20.767], [3.415, 10.737, 20.765], [5.297, 8.1, 24.051], [1.796, 2.851, 24.053], [0.045, 9.396, 24.428], [5.296, 0.563, 20.098], [8.116, 2.101, 19.339], [3.933, 9.832, 15.127], [8.796, 1.375, 22.663], [1.687, 9.635, 20.315], [5.294, 9.348, 22.466], [6.765, 7.965, 18.584], [8.149, 7.709, 20.094], [5.297, 6.625, 22.66], [0.329, 2.838, 19.773], [7.044, 9.397, 24.425], [9.822, 4.874, 15.702], [7.046, 4.148, 24.427], [7.262, 4.848, 20.74], [0.043, 4.147, 24.424], [0.046, 5.515, 22.95], [8.797, 8.1, 24.054], [8.797, 6.627, 22.663], [-0.003, 10.689, 20.899], [8.919, 3.652, 20.274], [1.458, 7.277, 15.18], [0.079, 8.346, 19.912], [1.287, 5.403, 16.162], [9.853, 10.255, 10.727], [2.937, 0.632, 14.33], [7.218, 3.182, 16.795], [4.161, 2.885, 17.309], [0.955, 8.659, 12.985], [0.44, 5.285, 12.666], [3.558, 6.936, 18.745], [5.402, 7.84, 16.917], [5.571, 1.128, 18.036], [1.389, 10.556, 15.143], [4.535, 7.331, 13.915], [10.57, 9.958, 13.896], [7.849, 1.299, 17.377], [6.908, 5.889, 15.474], [6.3, 10.66, 15.911], [1.857, 6.895, 12.64], [0.883, 8.99, 16.57], [5.453, 0.894, 13.298], [8.065, 9.791, 18.418], [7.81, 6.969, 9.908], [2.468, 4.906, 14.287], [1.786, 3.432, 16.796], [3.386, 5.965, 16.759]]}, "run_times": ["melt and quench of 2 cells with the learned potential PET-MAD, 64 runs (170 atoms): 2,707 to 6,638 s each on 4 vCPUs (AMD EPYC, Intel Xeon).", "r²SCAN relaxation, 128 runs (170 atoms): 291 to 1,567 s each on 16 vCPUs (AMD EPYC, Intel Xeon).", "HSE06 single point, 4 runs (170 atoms): 476 to 1,054 s each on 16 vCPUs (AMD EPYC, Intel Xeon)."]}